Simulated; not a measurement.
{"material": "amorphous Ba₀.₇Zr₀.₃O₁.₃ on GaN", "family": "amorphous insulators on GaN and silicon carbide", "design": {"channel": "GaN", "host": "Ba", "guest": "Zr", "share": 0.3, "nitrogen": 0}, "what": "one periodic stack of amorphous Ba₀.₇Zr₀.₃O₁.₃ and GaN(0001), with two interfaces", "formula": "Ba30Ga120Zr13H18N120O65", "method": "Quenched from the melt with the learned potential PET-MAD, and partly relaxed in r²SCAN with the channel's inner planes held. The barriers use this stack's line-up, HSE06 edges for the channel, and dielectric-dependent PBE0 edges for the vibrating glass. The channel is two mirrored halves, whose backs are capped with hydrogen and face each other across a gap.", "check_against_measurements": {"summary": "Barriers for holes were compared with 18 photoemission values from three groups, mostly of simple oxides on GaN. A change of insulator within one group's values was 0.63 eV off, against 1.03 eV for predicting no change, but among the metal oxides alone it was hardly better than predicting no change. Barriers for electrons failed the same check (1.6 eV off, no better than no change), and oxynitrides, the interface's own dipole and the other properties are unchecked.", "properties": {"barrier for holes": {"bar": "missed, with an error in a change of 0.63 eV, where 0.5 was allowed and predicting no change gives 1.03", "least_change_taken_as_resolved": "0.65 eV"}}, "failed": {"barrier for electrons": "an error in a change of 1.63 eV, against a bar of 0.50 and 1.60 for predicting no change"}}, "known_limit": "Against 12 measured cases on GaN and SiC, ten of this method's conduction edges were within about 0.8 eV, as often high as low. MgO's was about 3 eV too low, and that of an oxide of Al and Ti 1.5 eV too high. So a change in the barrier for electrons between insulators was no better than predicting none.", "caveats": ["By our own rule, a cell is partly crystallised if its cations' strongest Bragg peak is over half a perfect crystal's. Glassy ones have 0.15 to 0.4 of it, and some lie between.", "The hybrid's gaps of these glasses can miss those of real films by about 2 eV either way. Silica's is 9.9 eV against a measured 8.9 (Afanas'ev and Stesmans, 2000), and MgO's barriers on GaN are 2.3 eV for holes and 0.1 for electrons, against a measured 1.2 and 2.8 (Supardan and colleagues, 2019)."], "quench_ps": 13.8, "partly_crystallised": false, "strongest_bragg_peak_of_the_cations": 0.339, "barriers_ev": {"electrons": 1.41, "holes": 0.319}, "r2scan_gap_at_one_k_point_ev": 1.697, "largest_force_left_ev_angstrom": 0.044, "structure_from_learned_potential": {"lattice_angstrom": [[9.567, 5.524, 0.0], [-9.567, 5.524, 0.0], [0.0, 0.0, 50.924]], "sites_fractional": [["Ga", 0.9948, 0.5033, 0.5507], ["Ga", 0.171, 0.8404, 0.5521], ["Ga", 0.9822, 0.9972, 0.55], ["Ga", 0.1392, 0.3108, 0.5477], ["Ga", 0.3303, 0.6598, 0.552], ["Ga", 0.3254, 0.1691, 0.5527], ["Ga", 0.4964, 0.4982, 0.5523], ["Ga", 0.6786, 0.8287, 0.5482], ["Ga", 0.5169, 0.9993, 0.5549], ["Ga", 0.6616, 0.3328, 0.5544], ["Ga", 0.8307, 0.6856, 0.5495], ["Ga", 0.8469, 0.1699, 0.5483], ["N", 0.1672, 0.6701, 0.5397], ["N", 0.344, 0.0046, 0.5416], ["N", 0.1578, 0.1562, 0.5369], ["N", 0.319, 0.4863, 0.5403], ["N", 0.5025, 0.8259, 0.5404], ["N", 0.496, 0.3311, 0.5396], ["N", 0.6575, 0.657, 0.5358], ["N", 0.8257, 0.9999, 0.5349], ["N", 0.6742, 0.1706, 0.5402], ["N", 0.8283, 0.5084, 0.541], ["N", 0.0066, 0.84, 0.5383], ["N", 0.9961, 0.3446, 0.5356], ["Ga", 0.1668, 0.6672, 0.5005], ["Ga", 0.3356, 0.0013, 0.5016], ["Ga", 0.1665, 0.1649, 0.4992], ["Ga", 0.3323, 0.4986, 0.5007], ["Ga", 0.5002, 0.833, 0.5008], ["Ga", 0.4998, 0.3332, 0.501], ["Ga", 0.6652, 0.6648, 0.4985], ["Ga", 0.8329, 0.0001, 0.4978], ["Ga", 0.667, 0.1673, 0.501], ["Ga", 0.8317, 0.5003, 0.501], ["Ga", 0.0017, 0.8344, 0.4998], ["Ga", 0.9996, 0.3351, 0.4982], ["N", 0.0, 0.5, 0.4874], ["N", 0.1667, 0.8333, 0.4874], ["N", 0.0, 0.0, 0.4874], ["N", 0.1667, 0.3333, 0.4874], ["N", 0.3333, 0.6667, 0.4874], ["N", 0.3333, 0.1667, 0.4874], ["N", 0.5, 0.5, 0.4874], ["N", 0.6667, 0.8333, 0.4874], ["N", 0.5, 0.0, 0.4874], ["N", 0.6667, 0.3333, 0.4874], ["N", 0.8333, 0.6667, 0.4874], ["N", 0.8333, 0.1667, 0.4874], ["Ga", 0.0, 0.5, 0.449], ["Ga", 0.1667, 0.8333, 0.449], ["Ga", 0.0, 0.0, 0.449], ["Ga", 0.1667, 0.3333, 0.449], ["Ga", 0.3333, 0.6667, 0.449], ["Ga", 0.3333, 0.1667, 0.449], ["Ga", 0.5, 0.5, 0.449], ["Ga", 0.6667, 0.8333, 0.449], ["Ga", 0.5, 0.0, 0.449], ["Ga", 0.6667, 0.3333, 0.449], ["Ga", 0.8333, 0.6667, 0.449], ["Ga", 0.8333, 0.1667, 0.449], ["N", 0.1667, 0.6667, 0.4364], ["N", 0.3333, 1.0, 0.4364], ["N", 0.1667, 0.1667, 0.4364], ["N", 0.3333, 0.5, 0.4364], ["N", 0.5, 0.8333, 0.4364], ["N", 0.5, 0.3333, 0.4364], ["N", 0.6667, 0.6667, 0.4364], ["N", 0.8333, 1.0, 0.4364], ["N", 0.6667, 0.1667, 0.4364], ["N", 0.8333, 0.5, 0.4364], ["N", 0.0, 0.8333, 0.4364], ["N", 1.0, 0.3333, 0.4364], ["Ga", 0.1667, 0.6667, 0.398], ["Ga", 0.3333, 1.0, 0.398], ["Ga", 0.1667, 0.1667, 0.398], ["Ga", 0.3333, 0.5, 0.398], ["Ga", 0.5, 0.8333, 0.398], ["Ga", 0.5, 0.3333, 0.398], ["Ga", 0.6667, 0.6667, 0.398], ["Ga", 0.8333, 1.0, 0.398], ["Ga", 0.6667, 0.1667, 0.398], ["Ga", 0.8333, 0.5, 0.398], ["Ga", 0.0, 0.8333, 0.398], ["Ga", 1.0, 0.3333, 0.398], ["N", 0.0, 0.5, 0.3854], ["N", 0.1667, 0.8333, 0.3854], ["N", 0.0, 0.0, 0.3854], ["N", 0.1667, 0.3333, 0.3854], ["N", 0.3333, 0.6667, 0.3854], ["N", 0.3333, 0.1667, 0.3854], ["N", 0.5, 0.5, 0.3854], ["N", 0.6667, 0.8333, 0.3854], ["N", 0.5, 0.0, 0.3854], ["N", 0.6667, 0.3333, 0.3854], ["N", 0.8333, 0.6667, 0.3854], ["N", 0.8333, 0.1667, 0.3854], ["Ga", 0.0, 0.5, 0.347], ["Ga", 0.1667, 0.8333, 0.347], ["Ga", 0.0, 0.0, 0.347], ["Ga", 0.1667, 0.3333, 0.347], ["Ga", 0.3333, 0.6667, 0.347], ["Ga", 0.3333, 0.1667, 0.347], ["Ga", 0.5, 0.5, 0.347], ["Ga", 0.6667, 0.8333, 0.347], ["Ga", 0.5, 0.0, 0.347], ["Ga", 0.6667, 0.3333, 0.347], ["Ga", 0.8333, 0.6667, 0.347], ["Ga", 0.8333, 0.1667, 0.347], ["N", 0.1667, 0.6667, 0.3344], ["N", 0.3333, 1.0, 0.3344], ["N", 0.1667, 0.1667, 0.3344], ["N", 0.3333, 0.5, 0.3344], ["N", 0.5, 0.8333, 0.3344], ["N", 0.5, 0.3333, 0.3344], ["N", 0.6667, 0.6667, 0.3344], ["N", 0.8333, 1.0, 0.3344], ["N", 0.6667, 0.1667, 0.3344], ["N", 0.8333, 0.5, 0.3344], ["N", 0.0, 0.8333, 0.3344], ["N", 1.0, 0.3333, 0.3344], ["H", 0.3333, 1.0, 0.3144], ["H", 0.1667, 0.1667, 0.3144], ["H", 0.3333, 0.5, 0.3144], ["H", 0.5, 0.8333, 0.3144], ["H", 0.6667, 0.6667, 0.3144], ["H", 0.6667, 0.1667, 0.3144], ["H", 0.8333, 0.5, 0.3144], ["H", 0.0, 0.8333, 0.3144], ["H", 1.0, 0.3333, 0.3144], ["Ga", 0.0045, 0.5023, 0.9987], ["Ga", 0.1636, 0.8361, 0.0001], ["Ga", 0.0031, 0.0006, 0.9994], ["Ga", 0.1693, 0.3384, 0.9995], ["Ga", 0.3358, 0.669, 0.999], ["Ga", 0.3344, 0.1681, 0.0087], ["Ga", 0.498, 0.4976, 0.9976], ["Ga", 0.6692, 0.834, 0.0079], ["Ga", 0.5029, 0.002, 0.0006], ["Ga", 0.6678, 0.3314, 0.9963], ["Ga", 0.8341, 0.6696, 0.9962], ["Ga", 0.8374, 0.1718, 0.9998], ["N", 0.1704, 0.6721, 0.0121], ["N", 0.3341, 0.9999, 0.0135], ["N", 0.1674, 0.1701, 0.0132], ["N", 0.3362, 0.5035, 0.0121], ["N", 0.501, 0.8338, 0.0132], ["N", 0.5039, 0.335, 0.0124], ["N", 0.6659, 0.6641, 0.012], ["N", 0.8368, 0.0025, 0.0128], ["N", 0.6687, 0.1679, 0.0122], ["N", 0.8336, 0.5013, 0.0102], ["N", 0.9976, 0.8335, 0.0124], ["N", 0.0031, 0.3364, 0.013], ["Ga", 0.1667, 0.6666, 0.0505], ["Ga", 0.333, 0.9976, 0.0521], ["Ga", 0.1646, 0.1675, 0.0519], ["Ga", 0.334, 0.5006, 0.0504], ["Ga", 0.4979, 0.8327, 0.0519], ["Ga", 0.5039, 0.3364, 0.0513], ["Ga", 0.6671, 0.6638, 0.0511], ["Ga", 0.8358, 0.0026, 0.0517], ["Ga", 0.6675, 0.168, 0.0505], ["Ga", 0.8337, 0.5003, 0.0493], ["Ga", 0.9989, 0.8325, 0.0505], ["Ga", 0.0007, 0.3346, 0.0509], ["N", 0.0, 0.5, 0.0636], ["N", 0.1667, 0.8333, 0.0636], ["N", 0.0, 0.0, 0.0636], ["N", 0.1667, 0.3333, 0.0636], ["N", 0.3333, 0.6667, 0.0636], ["N", 0.3333, 0.1667, 0.0636], ["N", 0.5, 0.5, 0.0636], ["N", 0.6667, 0.8333, 0.0636], ["N", 0.5, 0.0, 0.0636], ["N", 0.6667, 0.3333, 0.0636], ["N", 0.8333, 0.6667, 0.0636], ["N", 0.8333, 0.1667, 0.0636], ["Ga", 0.0, 0.5, 0.102], ["Ga", 0.1667, 0.8333, 0.102], ["Ga", 0.0, 0.0, 0.102], ["Ga", 0.1667, 0.3333, 0.102], ["Ga", 0.3333, 0.6667, 0.102], ["Ga", 0.3333, 0.1667, 0.102], ["Ga", 0.5, 0.5, 0.102], ["Ga", 0.6667, 0.8333, 0.102], ["Ga", 0.5, 0.0, 0.102], ["Ga", 0.6667, 0.3333, 0.102], ["Ga", 0.8333, 0.6667, 0.102], ["Ga", 0.8333, 0.1667, 0.102], ["N", 0.1667, 0.6667, 0.1146], ["N", 0.3333, 1.0, 0.1146], ["N", 0.1667, 0.1667, 0.1146], ["N", 0.3333, 0.5, 0.1146], ["N", 0.5, 0.8333, 0.1146], ["N", 0.5, 0.3333, 0.1146], ["N", 0.6667, 0.6667, 0.1146], ["N", 0.8333, 1.0, 0.1146], ["N", 0.6667, 0.1667, 0.1146], ["N", 0.8333, 0.5, 0.1146], ["N", 0.0, 0.8333, 0.1146], ["N", 1.0, 0.3333, 0.1146], ["Ga", 0.1667, 0.6667, 0.153], ["Ga", 0.3333, 1.0, 0.153], ["Ga", 0.1667, 0.1667, 0.153], ["Ga", 0.3333, 0.5, 0.153], ["Ga", 0.5, 0.8333, 0.153], ["Ga", 0.5, 0.3333, 0.153], ["Ga", 0.6667, 0.6667, 0.153], ["Ga", 0.8333, 1.0, 0.153], ["Ga", 0.6667, 0.1667, 0.153], ["Ga", 0.8333, 0.5, 0.153], ["Ga", 0.0, 0.8333, 0.153], ["Ga", 1.0, 0.3333, 0.153], ["N", 0.0, 0.5, 0.1656], ["N", 0.1667, 0.8333, 0.1656], ["N", 0.0, 0.0, 0.1656], ["N", 0.1667, 0.3333, 0.1656], ["N", 0.3333, 0.6667, 0.1656], ["N", 0.3333, 0.1667, 0.1656], ["N", 0.5, 0.5, 0.1656], ["N", 0.6667, 0.8333, 0.1656], ["N", 0.5, 0.0, 0.1656], ["N", 0.6667, 0.3333, 0.1656], ["N", 0.8333, 0.6667, 0.1656], ["N", 0.8333, 0.1667, 0.1656], ["Ga", 0.0, 0.5, 0.204], ["Ga", 0.1667, 0.8333, 0.204], ["Ga", 0.0, 0.0, 0.204], ["Ga", 0.1667, 0.3333, 0.204], ["Ga", 0.3333, 0.6667, 0.204], ["Ga", 0.3333, 0.1667, 0.204], ["Ga", 0.5, 0.5, 0.204], ["Ga", 0.6667, 0.8333, 0.204], ["Ga", 0.5, 0.0, 0.204], ["Ga", 0.6667, 0.3333, 0.204], ["Ga", 0.8333, 0.6667, 0.204], ["Ga", 0.8333, 0.1667, 0.204], ["N", 0.1667, 0.6667, 0.2166], ["N", 0.3333, 1.0, 0.2166], ["N", 0.1667, 0.1667, 0.2166], ["N", 0.3333, 0.5, 0.2166], ["N", 0.5, 0.8333, 0.2166], ["N", 0.5, 0.3333, 0.2166], ["N", 0.6667, 0.6667, 0.2166], ["N", 0.8333, 1.0, 0.2166], ["N", 0.6667, 0.1667, 0.2166], ["N", 0.8333, 0.5, 0.2166], ["N", 0.0, 0.8333, 0.2166], ["N", 1.0, 0.3333, 0.2166], ["H", 0.3333, 1.0, 0.2366], ["H", 0.1667, 0.1667, 0.2366], ["H", 0.3333, 0.5, 0.2366], ["H", 0.5, 0.8333, 0.2366], ["H", 0.6667, 0.6667, 0.2366], ["H", 0.6667, 0.1667, 0.2366], ["H", 0.8333, 0.5, 0.2366], ["H", 0.0, 0.8333, 0.2366], ["H", 1.0, 0.3333, 0.2366], ["O", 0.2636, 0.5816, 0.7757], ["O", 0.6045, 0.6221, 0.8207], ["Zr", 0.0765, 0.578, 0.767], ["Ba", 0.0886, 0.1994, 0.8106], ["Ba", 0.6678, 0.515, 0.6208], ["Ba", 0.8215, 0.2518, 0.6123], ["O", 0.8213, 0.787, 0.6439], ["O", 0.6001, 0.3151, 0.7265], ["Ba", 0.403, 0.7027, 0.7338], ["Ba", 0.868, 0.1863, 0.8781], ["Ba", 0.4121, 0.0889, 0.6123], ["O", 0.3224, 0.0431, 0.7087], ["O", 0.0367, 0.5114, 0.9634], ["O", 0.3793, 0.9742, 0.914], ["O", 0.1867, 0.9629, 0.6502], ["Zr", 0.7667, 0.2428, 0.8041], ["O", 0.5765, 0.0761, 0.8164], ["O", 0.2834, 0.1802, 0.5874], ["O", 0.5965, 0.9571, 0.875], ["Ba", 0.0393, 0.3825, 0.6769], ["Ba", 0.7547, 0.9729, 0.7534], ["O", 0.3387, 0.5277, 0.9099], ["O", 0.9984, 0.4882, 0.5878], ["Ba", 0.6535, 0.5006, 0.8637], ["Ba", 0.9944, 0.8675, 0.9246], ["Ba", 0.2526, 0.3784, 0.608], ["O", 0.5619, 0.9941, 0.59], ["O", 0.0267, 0.0303, 0.9645], ["O", 0.775, 0.2401, 0.6989], ["O", 0.415, 0.3266, 0.884], ["O", 0.171, 0.8676, 0.9641], ["O", 0.1631, 0.1696, 0.9154], ["Ba", 0.6671, 0.9009, 0.8304], ["Ba", 0.8418, 0.4912, 0.9311], ["Ba", 0.5105, 0.1284, 0.866], ["O", 0.8199, 0.8319, 0.5744], ["O", 0.8369, 0.5069, 0.7047], ["O", 0.5435, 0.7924, 0.7829], ["Ba", 0.3744, 0.9069, 0.6732], ["Ba", 0.6186, 0.6861, 0.9344], ["O", 0.6485, 0.3054, 0.9611], ["O", 0.3407, 0.3905, 0.7925], ["O", 0.6115, 0.7014, 0.7063], ["O", 0.6041, 0.4808, 0.6833], ["O", 0.0606, 0.1239, 0.714], ["Zr", 0.1519, 0.6602, 0.6045], ["Zr", 0.306, 0.8427, 0.9437], ["O", 0.5073, 0.7632, 0.6606], ["O", 0.08, 0.687, 0.8], ["Ba", 0.659, 0.1018, 0.9309], ["O", 0.8281, 0.6909, 0.9611], ["O", 0.0516, 0.3434, 0.916], ["O", 0.8841, 0.7803, 0.7128], ["Zr", 0.8204, 0.3613, 0.7337], ["Zr", 0.0045, 0.1664, 0.9413], ["O", 0.5226, 0.1737, 0.66], ["Ba", 0.2576, 0.186, 0.6765], ["O", 0.1578, 0.8305, 0.5893], ["O", 0.3424, 0.6816, 0.9621], ["O", 0.64, 0.5883, 0.7552], ["Zr", 0.4805, 0.105, 0.7329], ["Zr", 0.1852, 0.5098, 0.9394], ["Zr", 0.7129, 0.5959, 0.7193], ["O", 0.1893, 0.7477, 0.7453], ["Ba", 0.3567, 0.8796, 0.7916], ["O", 0.4311, 0.4674, 0.6424], ["O", 0.3146, 0.6538, 0.5893], ["O", 0.153, 0.6433, 0.642], ["Ba", 0.9756, 0.7081, 0.6683], ["Zr", 0.6799, 0.335, 0.6793], ["Zr", 0.2434, 0.3364, 0.891], ["O", 0.71, 0.2946, 0.893], ["O", 0.0257, 0.422, 0.7347], ["O", 0.494, 0.4793, 0.9625], ["Ba", 0.5458, 0.3579, 0.7808], ["O", 0.3538, 0.6665, 0.8312], ["O", 0.7168, 0.2038, 0.7631], ["O", 0.8558, 0.1719, 0.9646], ["O", 0.985, 0.3752, 0.7931], ["O", 0.8558, 0.0237, 0.9184], ["O", 0.8648, 0.5222, 0.7593], ["O", 0.986, 0.1811, 0.5747], ["Ba", 0.1026, 0.9369, 0.7403], ["O", 0.3774, 0.0921, 0.7652], ["O", 0.7444, 0.3891, 0.8219], ["O", 0.1729, 0.346, 0.9634], ["Ba", 0.569, 0.7759, 0.6118], ["O", 0.0407, 0.2124, 0.6434], ["Zr", 0.4784, 0.5806, 0.6755], ["Ba", 0.4147, 0.2529, 0.9378], ["Ba", 0.3722, 0.7407, 0.8805], ["O", 0.1844, 0.674, 0.9193], ["O", 0.854, 0.1603, 0.8281], ["Ba", 0.0748, 0.5155, 0.8328], ["Zr", 0.4286, 0.5992, 0.8015], ["O", 0.935, 0.9669, 0.7838], ["O", 0.5161, 0.545, 0.5867], ["O", 0.5295, 0.9581, 0.7259], ["O", 0.305, 0.4817, 0.6971], ["O", 0.815, 0.4155, 0.6499], ["O", 0.7713, 0.6508, 0.9024], ["Ba", 0.1924, 0.3334, 0.7419], ["Ba", 0.8115, 0.9313, 0.6825], ["O", 0.1368, 0.3189, 0.859], ["Ba", 0.8383, 0.699, 0.792], ["Ba", 0.0211, 0.9813, 0.6161], ["O", 0.6529, 0.3185, 0.5902], ["O", 0.479, 0.9721, 0.9655]]}, "structure_after_r2scan": {"lattice_angstrom": [[9.567, 5.524, 0.0], [-9.567, 5.524, 0.0], [0.0, 0.0, 50.924]], "sites_fractional": [["Ga", 0.9971, 0.5052, 0.5512], ["Ga", 0.1715, 0.8418, 0.5516], ["Ga", 0.9825, 0.9985, 0.5506], ["Ga", 0.1398, 0.3115, 0.5482], ["Ga", 0.332, 0.6612, 0.5518], ["Ga", 0.3265, 0.1707, 0.5528], ["Ga", 0.4981, 0.4993, 0.5528], ["Ga", 0.6797, 0.8307, 0.5481], ["Ga", 0.5161, 0.9993, 0.5547], ["Ga", 0.6635, 0.3342, 0.5548], ["Ga", 0.8319, 0.6869, 0.5498], ["Ga", 0.8471, 0.171, 0.5487], ["N", 0.1688, 0.6713, 0.5394], ["N", 0.3447, 0.0063, 0.5412], ["N", 0.1584, 0.1573, 0.537], ["N", 0.3205, 0.4871, 0.5404], ["N", 0.5036, 0.8271, 0.54], ["N", 0.4979, 0.3328, 0.5396], ["N", 0.6589, 0.6588, 0.5359], ["N", 0.8272, 0.0017, 0.5349], ["N", 0.6747, 0.1712, 0.5402], ["N", 0.8304, 0.5099, 0.5411], ["N", 0.0066, 0.8412, 0.5381], ["N", 0.9967, 0.3456, 0.5357], ["Ga", 0.1668, 0.6672, 0.5006], ["Ga", 0.336, 0.0018, 0.5017], ["Ga", 0.1664, 0.1649, 0.4995], ["Ga", 0.3322, 0.4983, 0.501], ["Ga", 0.5004, 0.8331, 0.5008], ["Ga", 0.5001, 0.3335, 0.5013], ["Ga", 0.6653, 0.6648, 0.4988], ["Ga", 0.8331, 0.0004, 0.498], ["Ga", 0.6673, 0.1675, 0.5012], ["Ga", 0.832, 0.5007, 0.5013], ["Ga", 0.0016, 0.8346, 0.4999], ["Ga", 0.9997, 0.3353, 0.4985], ["N", 0.0, 0.5, 0.4874], ["N", 0.1667, 0.8333, 0.4874], ["N", 0.0, 0.0, 0.4874], ["N", 0.1667, 0.3333, 0.4874], ["N", 0.3333, 0.6667, 0.4874], ["N", 0.3333, 0.1667, 0.4874], ["N", 0.5, 0.5, 0.4874], ["N", 0.6667, 0.8333, 0.4874], ["N", 0.5, 0.0, 0.4874], ["N", 0.6667, 0.3333, 0.4874], ["N", 0.8333, 0.6667, 0.4874], ["N", 0.8333, 0.1667, 0.4874], ["Ga", 0.0, 0.5, 0.449], ["Ga", 0.1667, 0.8333, 0.449], ["Ga", 0.0, 0.0, 0.449], ["Ga", 0.1667, 0.3333, 0.449], ["Ga", 0.3333, 0.6667, 0.449], ["Ga", 0.3333, 0.1667, 0.449], ["Ga", 0.5, 0.5, 0.449], ["Ga", 0.6667, 0.8333, 0.449], ["Ga", 0.5, 0.0, 0.449], ["Ga", 0.6667, 0.3333, 0.449], ["Ga", 0.8333, 0.6667, 0.449], ["Ga", 0.8333, 0.1667, 0.449], ["N", 0.1667, 0.6667, 0.4364], ["N", 0.3333, 1.0, 0.4364], ["N", 0.1667, 0.1667, 0.4364], ["N", 0.3333, 0.5, 0.4364], ["N", 0.5, 0.8333, 0.4364], ["N", 0.5, 0.3333, 0.4364], ["N", 0.6667, 0.6667, 0.4364], ["N", 0.8333, 1.0, 0.4364], ["N", 0.6667, 0.1667, 0.4364], ["N", 0.8333, 0.5, 0.4364], ["N", 0.0, 0.8333, 0.4364], ["N", 1.0, 0.3333, 0.4364], ["Ga", 0.1667, 0.6667, 0.398], ["Ga", 0.3333, 1.0, 0.398], ["Ga", 0.1667, 0.1667, 0.398], ["Ga", 0.3333, 0.5, 0.398], ["Ga", 0.5, 0.8333, 0.398], ["Ga", 0.5, 0.3333, 0.398], ["Ga", 0.6667, 0.6667, 0.398], ["Ga", 0.8333, 1.0, 0.398], ["Ga", 0.6667, 0.1667, 0.398], ["Ga", 0.8333, 0.5, 0.398], ["Ga", 0.0, 0.8333, 0.398], ["Ga", 1.0, 0.3333, 0.398], ["N", 0.0, 0.5, 0.3854], ["N", 0.1667, 0.8333, 0.3854], ["N", 0.0, 0.0, 0.3854], ["N", 0.1667, 0.3333, 0.3854], ["N", 0.3333, 0.6667, 0.3854], ["N", 0.3333, 0.1667, 0.3854], ["N", 0.5, 0.5, 0.3854], ["N", 0.6667, 0.8333, 0.3854], ["N", 0.5, 0.0, 0.3854], ["N", 0.6667, 0.3333, 0.3854], ["N", 0.8333, 0.6667, 0.3854], ["N", 0.8333, 0.1667, 0.3854], ["Ga", 0.0, 0.5, 0.347], ["Ga", 0.1667, 0.8333, 0.347], ["Ga", 0.0, 0.0, 0.347], ["Ga", 0.1667, 0.3333, 0.347], ["Ga", 0.3333, 0.6667, 0.347], ["Ga", 0.3333, 0.1667, 0.347], ["Ga", 0.5, 0.5, 0.347], ["Ga", 0.6667, 0.8333, 0.347], ["Ga", 0.5, 0.0, 0.347], ["Ga", 0.6667, 0.3333, 0.347], ["Ga", 0.8333, 0.6667, 0.347], ["Ga", 0.8333, 0.1667, 0.347], ["N", 0.1667, 0.6667, 0.3344], ["N", 0.3333, 1.0, 0.3344], ["N", 0.1667, 0.1667, 0.3344], ["N", 0.3333, 0.5, 0.3344], ["N", 0.5, 0.8333, 0.3344], ["N", 0.5, 0.3333, 0.3344], ["N", 0.6667, 0.6667, 0.3344], ["N", 0.8333, 1.0, 0.3344], ["N", 0.6667, 0.1667, 0.3344], ["N", 0.8333, 0.5, 0.3344], ["N", 0.0, 0.8333, 0.3344], ["N", 1.0, 0.3333, 0.3344], ["H", 0.3333, 1.0, 0.3144], ["H", 0.1667, 0.1667, 0.3144], ["H", 0.3333, 0.5, 0.3144], ["H", 0.5, 0.8333, 0.3144], ["H", 0.6667, 0.6667, 0.3144], ["H", 0.6667, 0.1667, 0.3144], ["H", 0.8333, 0.5, 0.3144], ["H", 0.0, 0.8333, 0.3144], ["H", 1.0, 0.3333, 0.3144], ["Ga", 0.0038, 0.4995, 0.9985], ["Ga", 0.1626, 0.8334, 0.9999], ["Ga", 0.0027, 0.998, 0.9997], ["Ga", 0.1678, 0.3354, 0.9995], ["Ga", 0.3351, 0.6658, 0.9987], ["Ga", 0.3336, 0.1665, 0.0083], ["Ga", 0.4968, 0.4941, 0.9971], ["Ga", 0.6686, 0.8322, 0.0074], ["Ga", 0.5016, 0.9997, 0.0004], ["Ga", 0.6671, 0.3283, 0.9963], ["Ga", 0.8334, 0.6668, 0.9961], ["Ga", 0.8366, 0.169, 0.9996], ["N", 0.1702, 0.6697, 0.012], ["N", 0.3329, 0.9981, 0.0133], ["N", 0.1667, 0.1682, 0.0134], ["N", 0.3353, 0.5009, 0.012], ["N", 0.5, 0.8314, 0.0131], ["N", 0.5038, 0.3329, 0.0125], ["N", 0.6647, 0.6619, 0.0118], ["N", 0.8365, 0.0002, 0.0129], ["N", 0.6679, 0.1648, 0.0123], ["N", 0.8334, 0.4988, 0.0103], ["N", 0.9971, 0.8307, 0.0126], ["N", 0.002, 0.3337, 0.013], ["Ga", 0.1666, 0.6663, 0.0503], ["Ga", 0.3329, 0.9975, 0.0519], ["Ga", 0.1647, 0.1675, 0.0518], ["Ga", 0.3338, 0.5004, 0.0502], ["Ga", 0.4978, 0.8324, 0.0516], ["Ga", 0.5037, 0.3361, 0.0511], ["Ga", 0.6669, 0.6635, 0.0508], ["Ga", 0.8356, 0.0024, 0.0515], ["Ga", 0.6674, 0.1676, 0.0503], ["Ga", 0.8337, 0.4999, 0.0492], ["Ga", 0.9988, 0.832, 0.0505], ["Ga", 0.0004, 0.3343, 0.0507], ["N", 0.0, 0.5, 0.0636], ["N", 0.1667, 0.8333, 0.0636], ["N", 0.0, 0.0, 0.0636], ["N", 0.1667, 0.3333, 0.0636], ["N", 0.3333, 0.6667, 0.0636], ["N", 0.3333, 0.1667, 0.0636], ["N", 0.5, 0.5, 0.0636], ["N", 0.6667, 0.8333, 0.0636], ["N", 0.5, 0.0, 0.0636], ["N", 0.6667, 0.3333, 0.0636], ["N", 0.8333, 0.6667, 0.0636], ["N", 0.8333, 0.1667, 0.0636], ["Ga", 0.0, 0.5, 0.102], ["Ga", 0.1667, 0.8333, 0.102], ["Ga", 0.0, 0.0, 0.102], ["Ga", 0.1667, 0.3333, 0.102], ["Ga", 0.3333, 0.6667, 0.102], ["Ga", 0.3333, 0.1667, 0.102], ["Ga", 0.5, 0.5, 0.102], ["Ga", 0.6667, 0.8333, 0.102], ["Ga", 0.5, 0.0, 0.102], ["Ga", 0.6667, 0.3333, 0.102], ["Ga", 0.8333, 0.6667, 0.102], ["Ga", 0.8333, 0.1667, 0.102], ["N", 0.1667, 0.6667, 0.1146], ["N", 0.3333, 1.0, 0.1146], ["N", 0.1667, 0.1667, 0.1146], ["N", 0.3333, 0.5, 0.1146], ["N", 0.5, 0.8333, 0.1146], ["N", 0.5, 0.3333, 0.1146], ["N", 0.6667, 0.6667, 0.1146], ["N", 0.8333, 1.0, 0.1146], ["N", 0.6667, 0.1667, 0.1146], ["N", 0.8333, 0.5, 0.1146], ["N", 0.0, 0.8333, 0.1146], ["N", 1.0, 0.3333, 0.1146], ["Ga", 0.1667, 0.6667, 0.153], ["Ga", 0.3333, 1.0, 0.153], ["Ga", 0.1667, 0.1667, 0.153], ["Ga", 0.3333, 0.5, 0.153], ["Ga", 0.5, 0.8333, 0.153], ["Ga", 0.5, 0.3333, 0.153], ["Ga", 0.6667, 0.6667, 0.153], ["Ga", 0.8333, 1.0, 0.153], ["Ga", 0.6667, 0.1667, 0.153], ["Ga", 0.8333, 0.5, 0.153], ["Ga", 0.0, 0.8333, 0.153], ["Ga", 1.0, 0.3333, 0.153], ["N", 0.0, 0.5, 0.1656], ["N", 0.1667, 0.8333, 0.1656], ["N", 0.0, 0.0, 0.1656], ["N", 0.1667, 0.3333, 0.1656], ["N", 0.3333, 0.6667, 0.1656], ["N", 0.3333, 0.1667, 0.1656], ["N", 0.5, 0.5, 0.1656], ["N", 0.6667, 0.8333, 0.1656], ["N", 0.5, 0.0, 0.1656], ["N", 0.6667, 0.3333, 0.1656], ["N", 0.8333, 0.6667, 0.1656], ["N", 0.8333, 0.1667, 0.1656], ["Ga", 0.0, 0.5, 0.204], ["Ga", 0.1667, 0.8333, 0.204], ["Ga", 0.0, 0.0, 0.204], ["Ga", 0.1667, 0.3333, 0.204], ["Ga", 0.3333, 0.6667, 0.204], ["Ga", 0.3333, 0.1667, 0.204], ["Ga", 0.5, 0.5, 0.204], ["Ga", 0.6667, 0.8333, 0.204], ["Ga", 0.5, 0.0, 0.204], ["Ga", 0.6667, 0.3333, 0.204], ["Ga", 0.8333, 0.6667, 0.204], ["Ga", 0.8333, 0.1667, 0.204], ["N", 0.1667, 0.6667, 0.2166], ["N", 0.3333, 1.0, 0.2166], ["N", 0.1667, 0.1667, 0.2166], ["N", 0.3333, 0.5, 0.2166], ["N", 0.5, 0.8333, 0.2166], ["N", 0.5, 0.3333, 0.2166], ["N", 0.6667, 0.6667, 0.2166], ["N", 0.8333, 1.0, 0.2166], ["N", 0.6667, 0.1667, 0.2166], ["N", 0.8333, 0.5, 0.2166], ["N", 0.0, 0.8333, 0.2166], ["N", 1.0, 0.3333, 0.2166], ["H", 0.3333, 1.0, 0.2366], ["H", 0.1667, 0.1667, 0.2366], ["H", 0.3333, 0.5, 0.2366], ["H", 0.5, 0.8333, 0.2366], ["H", 0.6667, 0.6667, 0.2366], ["H", 0.6667, 0.1667, 0.2366], ["H", 0.8333, 0.5, 0.2366], ["H", 0.0, 0.8333, 0.2366], ["H", 1.0, 0.3333, 0.2366], ["O", 0.2604, 0.5632, 0.776], ["O", 0.5997, 0.6033, 0.8208], ["Zr", 0.0713, 0.5602, 0.7719], ["Ba", 0.0844, 0.1848, 0.8105], ["Ba", 0.6669, 0.5102, 0.6229], ["Ba", 0.8357, 0.2602, 0.6145], ["O", 0.8303, 0.7789, 0.6441], ["O", 0.6035, 0.3155, 0.7281], ["Ba", 0.3742, 0.6916, 0.7334], ["Ba", 0.8641, 0.1623, 0.8782], ["Ba", 0.4183, 0.0943, 0.6126], ["O", 0.3387, 0.0426, 0.7097], ["O", 0.0339, 0.5026, 0.9634], ["O", 0.3739, 0.9587, 0.9139], ["O", 0.205, 0.9755, 0.6497], ["Zr", 0.7622, 0.2245, 0.8052], ["O", 0.5717, 0.0632, 0.8181], ["O", 0.2868, 0.1843, 0.5873], ["O", 0.5936, 0.9434, 0.8766], ["Ba", 0.0378, 0.3373, 0.6821], ["Ba", 0.7317, 0.9014, 0.7529], ["O", 0.3342, 0.5169, 0.9101], ["O", 0.0059, 0.4948, 0.5881], ["Ba", 0.6532, 0.4877, 0.8632], ["Ba", 0.994, 0.8581, 0.9249], ["Ba", 0.2547, 0.3813, 0.609], ["O", 0.5578, 0.9895, 0.5895], ["O", 0.0299, 0.0234, 0.9649], ["O", 0.7746, 0.2371, 0.7009], ["O", 0.4152, 0.3151, 0.8853], ["O", 0.1668, 0.8569, 0.964], ["O", 0.161, 0.157, 0.9159], ["Ba", 0.6539, 0.8806, 0.8313], ["Ba", 0.8393, 0.4794, 0.9306], ["Ba", 0.5127, 0.1198, 0.8661], ["O", 0.8224, 0.8351, 0.5744], ["O", 0.843, 0.5076, 0.7074], ["O", 0.5314, 0.7746, 0.7852], ["Ba", 0.3937, 0.917, 0.6731], ["Ba", 0.6178, 0.6742, 0.9332], ["O", 0.6471, 0.2968, 0.9613], ["O", 0.3395, 0.3755, 0.7925], ["O", 0.6095, 0.6974, 0.7089], ["O", 0.6095, 0.4815, 0.6843], ["O", 0.0722, 0.1426, 0.7089], ["Zr", 0.1614, 0.6703, 0.6043], ["Zr", 0.3017, 0.8304, 0.9439], ["O", 0.5235, 0.7632, 0.6609], ["O", 0.0792, 0.6685, 0.8054], ["Ba", 0.6548, 0.0871, 0.9305], ["O", 0.8252, 0.6838, 0.9611], ["O", 0.0489, 0.3303, 0.9161], ["O", 0.8869, 0.7827, 0.7129], ["Zr", 0.8217, 0.3573, 0.7362], ["Zr", 0.0021, 0.1554, 0.9417], ["O", 0.5381, 0.1833, 0.6598], ["Ba", 0.2852, 0.1921, 0.6776], ["O", 0.1605, 0.8356, 0.5884], ["O", 0.3415, 0.6728, 0.9619], ["O", 0.6661, 0.6044, 0.757], ["Zr", 0.4936, 0.1026, 0.7354], ["Zr", 0.1817, 0.4978, 0.9392], ["Zr", 0.7188, 0.5964, 0.7202], ["O", 0.1765, 0.7379, 0.7509], ["Ba", 0.351, 0.869, 0.7934], ["O", 0.4258, 0.4572, 0.6446], ["O", 0.3202, 0.6571, 0.5888], ["O", 0.1756, 0.6683, 0.6414], ["Ba", 0.9868, 0.7043, 0.6693], ["Zr", 0.691, 0.3397, 0.6808], ["Zr", 0.242, 0.3233, 0.8916], ["O", 0.7116, 0.279, 0.8941], ["O", 0.0258, 0.4145, 0.7379], ["O", 0.4905, 0.4692, 0.9623], ["Ba", 0.5545, 0.3575, 0.7824], ["O", 0.344, 0.6435, 0.8331], ["O", 0.7086, 0.1992, 0.7646], ["O", 0.8522, 0.1615, 0.9645], ["O", 0.984, 0.3624, 0.7966], ["O", 0.8539, 0.0075, 0.9195], ["O", 0.8634, 0.5067, 0.7639], ["O", 0.9877, 0.1821, 0.5746], ["Ba", 0.1123, 0.9354, 0.7406], ["O", 0.38, 0.0859, 0.7663], ["O", 0.7458, 0.3687, 0.8254], ["O", 0.17, 0.3368, 0.9636], ["Ba", 0.5748, 0.7779, 0.6115], ["O", 0.021, 0.2036, 0.64], ["Zr", 0.4829, 0.5789, 0.677], ["Ba", 0.4137, 0.2388, 0.9375], ["Ba", 0.3654, 0.7311, 0.8811], ["O", 0.1771, 0.6609, 0.9196], ["O", 0.8464, 0.132, 0.8277], ["Ba", 0.0582, 0.4926, 0.838], ["Zr", 0.4187, 0.581, 0.8029], ["O", 0.9516, 0.9551, 0.781], ["O", 0.5193, 0.5452, 0.5872], ["O", 0.53, 0.9466, 0.7283], ["O", 0.3095, 0.4838, 0.6984], ["O", 0.8262, 0.4263, 0.6518], ["O", 0.7743, 0.6405, 0.9018], ["Ba", 0.1916, 0.3225, 0.7444], ["Ba", 0.8105, 0.9212, 0.6821], ["O", 0.1324, 0.296, 0.8597], ["Ba", 0.8503, 0.6935, 0.7949], ["Ba", 0.0257, 0.9828, 0.6172], ["O", 0.658, 0.3217, 0.5903], ["O", 0.4732, 0.9655, 0.9656]]}, "definitions": "The barrier for holes is the channel's valence edge less the insulator's, and that for electrons is the insulator's conduction edge less the channel's. By our own rule, the glass's valence edge passes over one filled level for every 20 anions, which in oxides usually puts it 0.2 to 0.7 eV under the highest, and with nitrogen can put it further. Its conduction edge passes over up to as many empty levels that are spread over fewer than ten atoms.", "run_times": ["r²SCAN and HSE06 on the channel's crystal (4 atoms): 11 s on 16 vCPUs (Intel Xeon).", "melt, quench and vibrations of the glass with PET-MAD, 6 runs (92 atoms): 1,248 to 2,220 s each on 4 vCPUs (AMD EPYC, Intel Xeon).", "r²SCAN relaxation of the glass in the DFT code, 6 runs (92 atoms): 288 to 543 s each on 16 vCPUs (AMD EPYC, Intel Xeon).", "levels of the glass in the DFT code, once with HSE06 and twice with dielectric-dependent PBE0, 6 runs (92 atoms): 293 to 688 s each on 16 vCPUs (AMD EPYC, Intel Xeon).", "melt and quench of the insulator on the channel with PET-MAD, 10 runs (276 atoms): 887 to 1,829 s each on 16 vCPUs (AMD EPYC, Intel Xeon).", "r²SCAN relaxation of the stack in the DFT code, 10 runs (366 atoms): 358 to 1,946 s each on 16 vCPUs (AMD EPYC, Intel Xeon)."]}